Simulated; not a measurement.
{"formula": "SrB12H12", "space_group": "P31c", "property": "lattice thermal conductivity", "of": {"temperature_K": 300}, "method": {"name": "the phonons' Boltzmann equation with three-phonon, four-phonon and isotope scattering, and wave-like tunnelling between branches, on forces from r²SCAN", "program": "The DFT code, and phono3py 4.13, with our own scripts for the force constants, the four-phonon rates and the isotopes' scattering", "known_error": "In our test of r²SCAN near 300 K on 44 crystals that are bonded in three dimensions, it lay typically 13% above single crystals' measured values and 50% above polycrystals', and one in ten was off by a factor of 2. None of those was a metal or a magnet, or held hydrogen. Our first tests had four-phonon rates from the quartic constants alone. With this record's method, on r²SCAN's or r²SCAN+rVV10's forces from the DFT code, 68 crystals' conductivities near 300 K lay a median of 12% above their measured values, and missed them by a factor of 1.3 on average. Most of those have no molecular ion."}, "notes": ["The crystal is taken as perfectly ordered, and any mixing of its elements on one kind of site, as in a solid solution, would usually lower the conductivity, and greatly if their masses differ widely.", "The conductivity is a mean over directions, for the perfect lattice as it is at 0 K, whether or not that survives to this temperature.", "The force constants were fitted to the forces in 48 randomly displaced supercells, with Born charges found by perturbation theory with r²SCAN.", "The strongest bonds set the cubic forces' share, which says little of a loosely held atom.", "The carriers' medians are weighted by the heat that each mode carries, and that of the free path needn't be the product of the other two. These medians follow whichever modes still carry the heat, so more scattering can raise them.", "Branches are counted from the lowest at each wavevector.", "The phonons' mesh has 75 wavevectors, and a listed mode's share of the heat is that of all its equivalent wavevectors together. The modes nearest Γ also stand for the longer waves that the mesh misses, so their shares, and those of the lowest frequencies, depend on the mesh.", "Tunnelling between branches is in the conductivity, and is left out of the shares of the heat and of the medians.", "Hydrogen's zero-point motion is large, and its effect on the force constants is left out. In our test, r²SCAN gave LiH 1.5 times its measured conductivity, and NaH 3 times a pressed pellet's.", "An element's sites are numbered in the order in which the structure lists them.", "Wavevectors q are in the reciprocal axes of the conventional cell.", "The remaining notes are on the crystal's structure and ground state.", "The gap in r²SCAN is typically 20 to 30% too narrow, by our tests."], "structure": {"cell": {"a": 7.039, "c": 11.436}, "sites": [["Sr", "2b", "1/3", "2/3", -0.0002], ["B", "6c", 0.0724, 0.4723, 0.3441], ["B", "6c", 0.137, 0.7327, 0.4003], ["B", "6c", 0.1721, 0.5451, 0.4888], ["B", "6c", 0.2128, 0.7084, 0.2552], ["H", "6c", 0.0005, 0.7801, 0.9217], ["H", "6c", 0.0614, 0.4585, 0.573], ["H", "6c", 0.1119, 0.4466, 0.8207], ["H", "6c", 0.1266, 0.7392, 0.1727]], "relaxed_in": "r²SCAN", "starting_structure": "a calculated one from the Materials Project"}, "values": {"conductivity_W_per_m_K": 1.7, "conductivity_by_axis_W_per_m_K": {"a": 1.6, "b": 1.6, "c": 2.0}, "isotopically_pure_conductivity_W_per_m_K": 1.7, "conductivity_in_100_nm_grains_W_per_m_K": 1.4, "conductivity_by_axis_within_one_100_nm_grain_W_per_m_K": {"a": 1.2, "b": 1.2, "c": 1.6}, "frequency_below_which_heat_is_carried_in_100_nm_grains_cm-1": {"50%": 52, "90%": 90}, "percent_of_heat_by_the_lowest_three_branches_in_100_nm_grains": 57, "lattice_thermal_diffusivity_mm2_per_s": 1.1, "isochoric_heat_capacity_MJ_per_m3_K": 1.5, "heat_carriers": {"median_free_path_nm": null, "median_speed_km_per_s": 2.5, "median_lifetime_ps": null, "percent_of_heat_capacity_that_carries_half_the_heat": null}, "frequency_below_which_heat_is_carried_cm-1": {"50%": 52, "90%": 86}, "percent_of_heat_by_frequency_cm-1": {"0 to 40": 27, "40 to 60": 34, "60 to 80": 28, "80 to 100": 5, "100 to 120": 1, "over 120": 4}, "percent_of_heat_by_branch": {"1": 21, "2": 22, "3": 16, "4": 10, "5": 20, "6": 4, "7 to 150": 6}, "modes_that_carry_the_most_heat": [{"branch": 5, "at": "q = (1/5, 0, 1/3)", "equivalent_wavevectors": 12, "frequency_cm-1": 67, "speed_km_per_s": 3.6, "lifetime_ps": null, "percent_of_heat": null}, {"branch": 3, "at": "q = (1/5, 0, 0)", "equivalent_wavevectors": 6, "frequency_cm-1": 52, "speed_km_per_s": 4.2, "lifetime_ps": null, "percent_of_heat": null}, {"branch": 2, "at": "q = (1/5, 0, 0)", "equivalent_wavevectors": 6, "frequency_cm-1": 32, "speed_km_per_s": 2.8, "lifetime_ps": null, "percent_of_heat": null}, {"branch": 1, "at": "q = (1/5, 0, 1/3)", "equivalent_wavevectors": 12, "frequency_cm-1": 37, "speed_km_per_s": 2.3, "lifetime_ps": null, "percent_of_heat": null}, {"branch": 1, "at": "q = (1/5, 0, 0)", "equivalent_wavevectors": 6, "frequency_cm-1": 27, "speed_km_per_s": 2.3, "lifetime_ps": null, "percent_of_heat": null}, {"branch": 2, "at": "q = (1/5, 0, 1/3)", "equivalent_wavevectors": 12, "frequency_cm-1": 43, "speed_km_per_s": 2.7, "lifetime_ps": null, "percent_of_heat": null}, {"branch": 5, "at": "q = (0, 0, 1/3)", "equivalent_wavevectors": 2, "frequency_cm-1": 51, "speed_km_per_s": 4.9, "lifetime_ps": null, "percent_of_heat": null}, {"branch": 4, "at": "q = (1/5, 0, 1/3)", "equivalent_wavevectors": 12, "frequency_cm-1": 64, "speed_km_per_s": 2.7, "lifetime_ps": null, "percent_of_heat": null}], "heat_capacity_weighted_anharmonic_linewidth_percent_of_frequency": 1.0, "cubic_forces_at_classical_thermal_displacements_percent_of_harmonic": 15, "four_phonon_percent_of_heat_carrying_phonons_scattering": 9, "tunnelling_percent_of_conductivity": 8}, "ground_state": {"method": "r²SCAN", "program": "dft", "energy_above_hull_meV_per_atom": 0, "magnetic_order": "none"}, "notes_on_the_results": {"notes": ["The isotopes' scattering is by Tamura's formula, with each atom's density of modes from our own sum over 6,666 wavevectors, in place of phono3py's widths.", "The four-phonon rates are our own sum of the golden rule. Beside the quartic constants, their amplitude has the cubic ones in second order, which cancel much of the quartic term where stiff bonds swing.", "Resonances, which the three-phonon rates already count, are subtracted from the four-phonon ones, and a rate that then falls below zero is set to zero.", "The mean conductivity may not be converged, since in the relaxation-time approximation it changes by 19% between a coarser mesh of phonons and this one.", "The values by direction may not be converged either, since the mesh of phonons has only 75 wavevectors.", "The values along a and b are rough, since in the relaxation-time approximation they change by 39% between a coarser mesh of phonons and this one.", "In a piezoelectric crystal single modes' lifetimes are sensitive to the dynamical quadrupoles, which are left out. So the listed modes have no lifetimes or shares of the heat, and only the speed is given for the carriers.", "The conductivity would be 11% higher without four-phonon scattering, and 1% lower in the relaxation-time approximation.", "Our own correction for the longest sound waves, which phono3py's mesh samples poorly, gives 22% of the conductivity.", "The grains' walls are taken to scatter every phonon. The conductivity in grains includes 0.13 W/(m K) of tunnelling, which was calculated again with the walls' scattering added to the modes' widths. The values by axis within one grain include tunnelling.", "Tunnelling isn't calculated again for the mean values without four-phonon scattering and with one isotope of each element, but is held at 0.13 W/(m K).", "By the fitted force constants, the lowest optical mode at Γ is 54 cm⁻¹, moving the atoms mostly perpendicular to c, with 52% of its kinetic energy on Sr and 43% on B (18% on B3 and 12% on B2); and the lowest mode of the waves that double the cell, at A, is 37 cm⁻¹, moving the atoms mostly perpendicular to c, with 51% of its kinetic energy on B (16% on B3 and 13% on B2) and 44% on Sr. Under 40 cm⁻¹ the fit can be off by tens of cm⁻¹, and can hide a weak instability. A mode can be low because its atoms are heavy, so these shares needn't show which atom is held most loosely.", "A separate calculation of its harmonic spectrum, by frozen waves, found no imaginary mode at its own wavevectors."]}, "run_times": {"this_property": ["Drawing of randomly displaced supercells: 5 s on 4 vCPUs (AMD EPYC).", "r²SCAN single point, 52 runs: from 11 s (200 atoms, 3 k-points) to 47 s (250 atoms, 6 k-points) on 16 vCPUs, summing to 21 min.", "r²SCAN DFPT permittivity and Born charges with their ground state (50 atoms, 32 k-points, further k-points of its own for the field's response): 20 s on 16 vCPUs (AMD EPYC).", "phono3py and our own script, phonon Boltzmann transport with three-phonon scattering and randomly sampled four-phonon processes, after a fit of force constants to given forces (50 atoms, 75 three-phonon q-points): 30 min on 16 vCPUs (AMD EPYC).", "Together these used 14 vCPU-hours."]}}